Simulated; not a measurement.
{"series": "Ions by the loss of OH from SnF₄₋ₙ(OH)ₙ, in the gas", "what_changes": "the number of F ligands that OH replaces, n", "about": "These values are gathered from the members' own records, and the series may have further members that aren't given here. A pair of members is compared in the methods that have both. The methods disagree on it if two put it in opposite orders, each by more than any stated margin, and it's otherwise too close to tell if one is within that margin. Signs are counted likewise. A percentage is null where the mean size is within the margin. Agreement between methods doesn't show that they're right.", "quantities": [{"quantity": "the threshold at 0 K of dissociative attachment, with the electron on what is lost, in eV", "methods_and_checks": ["A threshold is the least energy that an electron has to bring for the parts at rest, with no barrier or resonance calculated, and a negative one means that the step gives out energy. Single points in PySCF, in a triple-zeta basis with diffuse functions (quadruple zeta for CCSD(T)), on ωB97X-D3(BJ) structures, with a shared spin–orbit shift and, unless the value is vertical, zero-point energy. A member may never have been made. Each ion has the lowest form that any start reached. Other isomers weren't searched for, and may lie lower. Thresholds of attachment aren't checked against measurements."], "members": [{"member": "e⁻ + SnF3(OH) → SnF3 + OH⁻", "ωB97M-V": 1.9, "PBE0-D3(BJ)": 1.9, "r²SCAN-D4": 1.85, "B2GP-PLYP-D3(BJ)": 1.88, "CCSD(T)": 2.0}, {"member": "e⁻ + SnF2(OH)2 → SnF2(OH) + OH⁻", "ωB97M-V": 1.95, "PBE0-D3(BJ)": 1.95, "r²SCAN-D4": 1.88, "B2GP-PLYP-D3(BJ)": 1.93, "CCSD(T)": 2.05}, {"member": "e⁻ + SnF(OH)3 → SnF(OH)2 + OH⁻", "ωB97M-V": 1.98, "PBE0-D3(BJ)": 1.96, "r²SCAN-D4": 1.89, "B2GP-PLYP-D3(BJ)": 1.95, "CCSD(T)": 2.06}, {"member": "e⁻ + Sn(OH)4 → Sn(OH)3 + OH⁻", "ωB97M-V": 2.04, "PBE0-D3(BJ)": 2.02, "r²SCAN-D4": 1.95, "B2GP-PLYP-D3(BJ)": 2.0, "CCSD(T)": 2.11}], "agreement": {"margin": 0.05, "all methods": {"on_each_member's_sign": {"agree": 4, "disagree": 0}, "on_each_pair's_order": {"agree": 2, "disagree": 0, "too_close_to_tell": 4}}, "PBE0-D3(BJ) against ωB97M-V": {"on_each_member's_sign": {"agree": 4, "disagree": 0}, "on_each_pair's_order": {"agree": 4, "disagree": 0, "too_close_to_tell": 2}, "mean_difference": -0.01, "mean_absolute_difference_as_percent_of_the_mean_size": 0.5, "mean_absolute_difference_in_changes_between_members_as_percent_of_their_mean_size": 17.8}, "r²SCAN-D4 against ωB97M-V": {"on_each_member's_sign": {"agree": 4, "disagree": 0}, "on_each_pair's_order": {"agree": 3, "disagree": 0, "too_close_to_tell": 3}, "mean_difference": -0.075, "mean_absolute_difference_as_percent_of_the_mean_size": 3.8, "mean_absolute_difference_in_changes_between_members_as_percent_of_their_mean_size": 31.1}, "B2GP-PLYP-D3(BJ) against ωB97M-V": {"on_each_member's_sign": {"agree": 4, "disagree": 0}, "on_each_pair's_order": {"agree": 3, "disagree": 0, "too_close_to_tell": 3}, "mean_difference": -0.0275, "mean_absolute_difference_as_percent_of_the_mean_size": 1.4, "mean_absolute_difference_in_changes_between_members_as_percent_of_their_mean_size": 15.6}, "CCSD(T) against ωB97M-V": {"on_each_member's_sign": {"agree": 4, "disagree": 0}, "on_each_pair's_order": {"agree": 3, "disagree": 0, "too_close_to_tell": 3}, "mean_difference": 0.0875, "mean_absolute_difference_as_percent_of_the_mean_size": 4.4, "mean_absolute_difference_in_changes_between_members_as_percent_of_their_mean_size": 24.4}}}, {"quantity": "the threshold at 0 K of dissociative ionisation, in eV", "methods_and_checks": ["A threshold is the least energy that an electron has to bring for the parts at rest, with no barrier or resonance calculated, and a negative one means that the step gives out energy. Single points in PySCF, in a triple-zeta basis with diffuse functions (quadruple zeta for CCSD(T)), on ωB97X-D3(BJ) structures, with a shared spin–orbit shift and, unless the value is vertical, zero-point energy. A member may never have been made. Each ion has the lowest form that any start reached. Other isomers weren't searched for, and may lie lower. The check that follows covers only the members that are marked as within it. On 16 measured thresholds of dissociative ionisation (of halomethanes, three hydrides and three carbonyls), ωB97M-V is off by a mean of 0.25 eV (2.1%), which passes the limit of 3% that was set beforehand, as do its trends."], "members": [{"member": "e⁻ + SnF3(OH) → SnF3⁺ + OH + 2 e⁻", "ωB97M-V": 13.75, "PBE0-D3(BJ)": 13.64, "r²SCAN-D4": 13.67, "B2GP-PLYP-D3(BJ)": 13.78, "CCSD(T)": 13.87}, {"member": "e⁻ + SnF2(OH)2 → SnF2(OH)⁺ + OH + 2 e⁻", "ωB97M-V": 13.05, "PBE0-D3(BJ)": 12.93, "r²SCAN-D4": 12.96, "B2GP-PLYP-D3(BJ)": 13.06, "CCSD(T)": 13.16}, {"member": "e⁻ + SnF(OH)3 → SnF(OH)2⁺ + OH + 2 e⁻", "ωB97M-V": 12.38, "PBE0-D3(BJ)": 12.24, "r²SCAN-D4": 12.28, "B2GP-PLYP-D3(BJ)": 12.37, "CCSD(T)": 12.49}, {"member": "e⁻ + Sn(OH)4 → Sn(OH)3⁺ + OH + 2 e⁻", "ωB97M-V": 11.81, "PBE0-D3(BJ)": 11.66, "r²SCAN-D4": 11.71, "B2GP-PLYP-D3(BJ)": 11.78, "CCSD(T)": 11.91}], "agreement": {"margin": 0.05, "all methods": {"on_each_member's_sign": {"agree": 4, "disagree": 0}, "on_each_pair's_order": {"agree": 6, "disagree": 0}}, "PBE0-D3(BJ) against ωB97M-V": {"on_each_member's_sign": {"agree": 4, "disagree": 0}, "on_each_pair's_order": {"agree": 6, "disagree": 0}, "mean_difference": -0.13, "mean_absolute_difference_as_percent_of_the_mean_size": 1.0, "mean_absolute_difference_in_changes_between_members_as_percent_of_their_mean_size": 2.2}, "r²SCAN-D4 against ωB97M-V": {"on_each_member's_sign": {"agree": 4, "disagree": 0}, "on_each_pair's_order": {"agree": 6, "disagree": 0}, "mean_difference": -0.0925, "mean_absolute_difference_as_percent_of_the_mean_size": 0.7, "mean_absolute_difference_in_changes_between_members_as_percent_of_their_mean_size": 1.1}, "B2GP-PLYP-D3(BJ) against ωB97M-V": {"on_each_member's_sign": {"agree": 4, "disagree": 0}, "on_each_pair's_order": {"agree": 6, "disagree": 0}, "mean_difference": 0.0, "mean_absolute_difference_as_percent_of_the_mean_size": 0.2, "mean_absolute_difference_in_changes_between_members_as_percent_of_their_mean_size": 3.1}, "CCSD(T) against ωB97M-V": {"on_each_member's_sign": {"agree": 4, "disagree": 0}, "on_each_pair's_order": {"agree": 6, "disagree": 0}, "mean_difference": 0.11, "mean_absolute_difference_as_percent_of_the_mean_size": 0.9, "mean_absolute_difference_in_changes_between_members_as_percent_of_their_mean_size": 0.9}}}, {"quantity": "the threshold at 0 K of dissociative attachment, with the electron on what remains, in eV", "methods_and_checks": ["A threshold is the least energy that an electron has to bring for the parts at rest, with no barrier or resonance calculated, and a negative one means that the step gives out energy. Single points in PySCF, in a triple-zeta basis with diffuse functions (quadruple zeta for CCSD(T)), on ωB97X-D3(BJ) structures, with a shared spin–orbit shift and, unless the value is vertical, zero-point energy. A member may never have been made. Each ion has the lowest form that any start reached. Other isomers weren't searched for, and may lie lower. Thresholds of attachment aren't checked against measurements."], "members": [{"member": "e⁻ + SnF3(OH) → SnF3⁻ + OH", "ωB97M-V": -0.54, "PBE0-D3(BJ)": -0.55, "r²SCAN-D4": -0.51, "B2GP-PLYP-D3(BJ)": -0.57, "CCSD(T)": -0.41}, {"member": "e⁻ + SnF2(OH)2 → SnF2(OH)⁻ + OH", "ωB97M-V": -0.09, "PBE0-D3(BJ)": -0.09, "r²SCAN-D4": -0.07, "B2GP-PLYP-D3(BJ)": -0.11, "CCSD(T)": 0.04}, {"member": "e⁻ + SnF(OH)3 → SnF(OH)2⁻ + OH", "ωB97M-V": 0.34, "PBE0-D3(BJ)": 0.34, "r²SCAN-D4": 0.34, "B2GP-PLYP-D3(BJ)": 0.32, "CCSD(T)": 0.45}, {"member": "e⁻ + Sn(OH)4 → Sn(OH)3⁻ + OH", "ωB97M-V": 0.74, "PBE0-D3(BJ)": 0.73, "r²SCAN-D4": 0.72, "B2GP-PLYP-D3(BJ)": 0.72, "CCSD(T)": 0.84}], "agreement": {"margin": 0.05, "all methods": {"on_each_member's_sign": {"agree": 3, "disagree": 0, "too_close_to_tell": 1}, "on_each_pair's_order": {"agree": 6, "disagree": 0}}, "PBE0-D3(BJ) against ωB97M-V": {"on_each_member's_sign": {"agree": 4, "disagree": 0}, "on_each_pair's_order": {"agree": 6, "disagree": 0}, "mean_difference": -0.005, "mean_absolute_difference_as_percent_of_the_mean_size": 1.2, "mean_absolute_difference_in_changes_between_members_as_percent_of_their_mean_size": 0.9}, "r²SCAN-D4 against ωB97M-V": {"on_each_member's_sign": {"agree": 4, "disagree": 0}, "on_each_pair's_order": {"agree": 6, "disagree": 0}, "mean_difference": 0.0075, "mean_absolute_difference_as_percent_of_the_mean_size": 4.1, "mean_absolute_difference_in_changes_between_members_as_percent_of_their_mean_size": 4.0}, "B2GP-PLYP-D3(BJ) against ωB97M-V": {"on_each_member's_sign": {"agree": 4, "disagree": 0}, "on_each_pair's_order": {"agree": 6, "disagree": 0}, "mean_difference": -0.0225, "mean_absolute_difference_as_percent_of_the_mean_size": 5.3, "mean_absolute_difference_in_changes_between_members_as_percent_of_their_mean_size": 0.7}, "CCSD(T) against ωB97M-V": {"on_each_member's_sign": {"agree": 3, "disagree": 0, "too_close_to_tell": 1}, "on_each_pair's_order": {"agree": 6, "disagree": 0}, "mean_difference": 0.118, "mean_absolute_difference_as_percent_of_the_mean_size": 27.5, "mean_absolute_difference_in_changes_between_members_as_percent_of_their_mean_size": 2.6}}}]}